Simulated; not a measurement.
{"formula": "LiBaAs", "space_group": "P-6m2", "property": "orbital make-up of the electronic states", "method": {"name": "r²SCAN+rVV10, with Löwdin's projections of the states", "program": "our DFT code", "known_error": "In our tests on 61 crystals, our DFT code and VASP agreed within 0.05 eV on a centre and 1 point on a share nine times in ten, but another choice of orbitals often changes a share by 10 to 60% of itself, and typically moves a centre by 0.1 eV, or by 0.3 for an early metal's d and 0.7 for a metal's p."}, "notes": ["Our DFT code projects the states on free atoms' orbitals, made orthogonal by Löwdin's method, and our own script averages over energy, so counts and shares are approximate.", "A shell's centre is the mean energy of the middle 80% of its filled states, over all its element's atoms, and its marks are the means around their 10% and 90% points. Its count includes its share of the bonds, so a formally empty shell has one too.", "Energies are from the valence-band top, and states are counted down to −17 eV. A shell may have gaps between its marks, so its centre is a mean and needn't be a level. Weight in a distant band can pull a mark far out, and the centre too.", "The shares of the highest filled and the lowest empty state are means over any states that are degenerate with them. Those within 0.3 eV can differ, since a flatter band nearby can outweigh that state.", "The rest of the states lies in shells that aren't named, such as most elements' outer s, or in no orbital, as between the atoms. Most metals' empty p shells aren't projected on, so their neighbours' counts and shares take in part of that weight.", "The empty d shell of Ba is projected on for the shares, and not for the counts.", "The d shell of Ba is wide enough to take in part of the neighbours' states, so its weight in the filled states can be too high.", "These states are calculated without spin–orbit coupling, which would split Ba 5p.", "The remaining notes are on the crystal's structure and ground state.", "A real form can lie above another if it is made at high pressure or temperature. DFT can also misrank two forms, as r²SCAN puts rutile above anatase, and hcp Co above bcc."], "caution": "The crystal's structure or ground state is in some doubt; see the notes after the results.", "structure": {"cell": {"a": 4.506, "c": 4.571}, "sites": [["Li", "1a", 0, 0, 0], ["Ba", "1d", "1/3", "2/3", 0.5], ["As", "1e", "2/3", "1/3", 0]], "relaxed_in": "r²SCAN+rVV10", "starting_structure": "a calculated one from the Materials Project"}, "values": {"filled_shells": {"Ba 5p": {"electrons_per_atom": 6.0, "centre_eV": -13.21, "lower_mark_eV": -13.4, "upper_mark_eV": -12.8}, "As 4s": {"electrons_per_atom": 1.7, "centre_eV": -9.14, "lower_mark_eV": -9.5, "upper_mark_eV": -9.0}, "As 4p": {"electrons_per_atom": 4.9, "centre_eV": -1.13, "lower_mark_eV": -2.1, "upper_mark_eV": -0.5}}, "shares_within_0.3_eV_of_the_valence_band_top_percent": {"As 4p": 83, "Ba 5d": 11, "the rest": 6}, "shares_within_0.3_eV_of_the_conduction_band_bottom_percent": {"Ba 5d": 68, "As 4s": 5, "As 4p": 5, "the rest": 22}, "shares_of_the_highest_filled_state_percent": {"As 4p": 92, "the rest": 8}, "shares_of_the_lowest_empty_state_percent": {"Ba 5d": 64, "As 4s": 8, "the rest": 27}}, "ground_state": {"method": "r²SCAN+rVV10", "program": "our DFT code", "energy_above_hull_meV_per_atom": 44, "magnetic_order": "none"}, "notes_on_the_results": {"notes": ["The highest energy at which Ba 5p holds most of the states is −12.95 eV, and the next band begins 3.30 eV above that.", "The remaining notes are on the crystal's structure and ground state.", "The crystal lies 44 meV per atom above another structure of this formula, one built by analogy with a form of LiBaP, in space group P6_3/mmc.", "At its size, the gap in r²SCAN+rVV10 is typically 20 to 40% too narrow, by our tests, and can be under half the real one."]}, "run_times": {"this_property": ["Our DFT code, r²SCAN+rVV10 single point with density of states, 2 runs (3 atoms, 448 k-points, 2,352-point k-mesh for the density of states): 14 to 15 s each on 4 vCPUs (AMD EPYC).", "Of these, the runs added for the analysis of the shells (methods run: r²SCAN+rVV10) used 60 vCPU-seconds.", "Of these, the runs added for the analysis of the band edges (methods run: r²SCAN+rVV10) used 56 vCPU-seconds.", "A calculation may also rest on runs that weren't added for it."]}}